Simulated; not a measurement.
{"formula": "Sc2Te3", "space_group": "R-3m", "property": "refractive index and optical absorption", "method": {"name": "r²SCAN with spin–orbit coupling, by independent particles, with the shift that would give HSE06's gap without the coupling, and without excitons, local fields or phonons", "program": "dft", "known_error": "In our tests it missed 15 measured gaps of compounds of Tl, Pb or Bi by 0.4 eV on average, mostly too low, and eight refractive indices were 4% too high."}, "notes": ["Each transition is smeared by 0.1 eV, which limits how well an onset is placed.", "Local fields would lower the index and the absorption most for light polarised perpendicular to its layers. In our tests on four layered semiconductors, that index less the one within the layers was 0.2 to 0.6 too high, so a large birefringence may be half the real one, and a small one many times too small or of the wrong sign.", "The onsets share the error of HSE06's gap. In our tests on 150 semiconductors to which it gave 1 to 4 eV, HSE06 missed the measured gap by 0.3 eV on average, and was up to about 1 eV too narrow in ionic ones.", "The remaining notes are on the crystal's structure and ground state.", "Without spin–orbit coupling, a narrow gap in r²SCAN+rVV10 of a compound of Sb, Te, Hg or Tl can be too wide as well as too narrow.", "With spin–orbit coupling a gap in r²SCAN+rVV10 is usually too narrow, so it needn't be nearer the real one than the gap without."], "caution": "Some of these results are doubtful; see the notes after them.", "structure": {"cell": {"a": 4.123, "c": 30.527}, "sites": [["Sc", "6c", 0, 0, 0.3956], ["Te", "3a", 0, 0, 0], ["Te", "6c", 0, 0, 0.2209]], "relaxed_in": "r²SCAN+rVV10", "starting_structure": "a calculated one from the Alexandria database"}, "values": {"refractive_index_at_long_wavelengths": 3.18, "electronic_permittivity": 10.1, "refractive_index_at_589_nm": 4.16, "refractive_index_at_589_nm_by_polarisation": {"across c": 4.28, "along c": 3.91}, "birefringence_at_long_wavelengths": 0.28, "birefringence_at_589_nm": 0.368, "abbe_number": null, "onset_of_direct_absorption_at_1_per_μm_eV": 1.61, "onset_above_band_gap_eV": 0.81, "onset_of_direct_absorption_at_10_per_μm_eV": 2.02, "direct_absorption_at_589_nm_per_μm": 14, "efficiency_of_an_ideal_solar_cell_0.5_μm_thick_by_direct_absorption_percent": 11.3}, "ground_state": {"method": "r²SCAN+rVV10", "program": "dft", "energy_above_hull_meV_per_atom": 58, "magnetic_order": "none"}, "notes_on_the_results": {"notes": ["Every transition is moved up by 0.54 eV, which without the coupling would make the least direct gap 1.91 eV, as in HSE06. The coupling narrows r²SCAN's least direct gap by 0.30 eV, to 1.08 eV, which the shift makes 1.61 eV. It narrows r²SCAN's band gap by 0.29 eV, and the same change turns the 1.10 eV in HSE06 into 0.80 eV.", "Some polarisation reaches 1 per μm at 1.61 eV, and at 1.80 eV all of them do, a spread of 0.18 eV. By axis, it is first reached at 1.61 eV across c and 1.80 eV along c.", "Up to 9 eV, the mean ε₂, smoothed by 0.1 eV, has peaks of 12 at 3.9 eV and 5.7 at 8.1 eV.", "Light of 589 nm lies above the direct gap, so the index there is the real part of a complex one, which we haven't tested and which can change fast with the wavelength. The mean index rises by 0.0373 from 656 to 486 nm, for an Abbe number of 84.8, which doesn't count, since the crystal absorbs at or near those wavelengths.", "Sunlight (AM1.5G) offers 54.2 mA/cm² above the band gap of 0.80 eV, of which a film 500 nm thick on a mirror, with no reflection at its front, absorbs 24.6 by direct transitions. With only the radiative loss of a perfect absorber with that gap, a film's efficiency would be 11.3%. With so indirect a gap a real film also absorbs with a phonon's help, as silicon does, and could be far more efficient.", "Without the coupling, by the same functional and shift, absorption would reach 1 per μm at 1.91 eV, which is 0.81 eV above its band gap of 1.10 eV; at 589 nm the absorption would be 11 per μm and the index 4.18; a film's efficiency would be 11.9%.", "The remaining notes are on the crystal's structure and ground state.", "The crystal lies 58 meV per atom above another structure of this formula, a measured one (COD 9008008) in space group Fddd."]}, "run_times": {"this_property": ["r²SCAN single point, 2 runs (5 atoms): 6 s (100 k-points) and 8 s (338 k-points) on 4 vCPUs (AMD EPYC).", "r²SCAN single point with band energies, 2 runs (5 atoms, 169 k-points): 8 s (bands at 89 k-points) and 8 s (bands at 8 k-points) on 4 vCPUs (AMD EPYC).", "HSE06 single point with band energies (5 atoms, 98 k-points, bands at 2 k-points): 18 s on 16 vCPUs (AMD EPYC).", "r²SCAN+SOC single point with band energies (5 atoms, 98 k-points, with a search for the band edges over many further k-points): 6 s on 16 vCPUs (AMD EPYC).", "r²SCAN+SOC single point with independent-particle optics (5 atoms, 256 k-points, 16,384-point k-mesh for the optics, 144 bands): 7.8 min on 16 vCPUs (AMD EPYC).", "r²SCAN single point with independent-particle optics (5 atoms, 256 k-points, 16,384-point k-mesh for the optics, 72 bands): 49 s on 16 vCPUs (AMD EPYC).", "r²SCAN single point with independent-particle optics (5 atoms, 338 k-points, 169-point k-mesh for the optics, 72 bands, k·p interpolation between the k-points): 27 s on 4 vCPUs (AMD EPYC).", "Together these used 2.5 vCPU-hours."]}}